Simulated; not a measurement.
{"formula": "YMn4Ga4Al4", "space_group": "I4/mmm", "property": "magnetic moments under pressure", "method": {"name": "r²SCAN, from cells of slightly less and more volume with the shape and atoms relaxed, at 0 K", "program": "dft", "known_error": "In our tests of r²SCAN on three strongly magnetic metals, the net moment's fall with pressure was within 12% of the measured one in two of them, but three times too small in YFe₂, and in 29 crystals whose d ln m/d ln V was 1 or more, another meta-GGA found no magnetic order in half, and typically differed by a factor of two in the rest."}, "notes": ["The remaining notes are on the crystal's structure and ground state.", "r²SCAN can give a metal moments that are too large, or that the real one lacks, and can choose the wrong order."], "values": {"log_moment_slope_with_log_volume": 1.93, "hydrostatic_bulk_modulus_GPa": 76.5}, "structure": {"cell": {"a": 8.758, "c": 5.28}, "sites": [["Y", "2a", 0, 0, 0], ["Mn", "8f", 0.25, 0.25, 0.25], ["Ga", "8i", 0.3374, 0, 0], ["Al", "8j", 0.2718, 0.5, 0]], "relaxed_in": "r²SCAN", "starting_structure": "a calculated one, made by putting other elements into a structure from the Materials Project or the Crystallography Open Database and relaxing it with the learned potential PET-OMat"}, "ground_state": {"method": "r²SCAN", "program": "dft", "energy_above_hull_meV_per_atom": 53, "magnetic_order": "ferromagnetic"}, "notes_on_the_results": {"notes": ["With 2% less and more volume (steps of 0.02 in ln V), and the shape and atoms relaxed, in the same magnetic order, the pressure changes by +1.77 and −1.29 GPa, which is a bulk modulus of 76.5 GPa. Each 1% of volume changes a by 0.27% and c by 0.46%.", "The integral of the spin density's size, which is 1.07 μB per atom, changes by −3.46% when squeezed and by +4.26% when stretched, so d ln m/d ln V is 1.93. The net moment changes by −0.410 and +0.532 μB per formula unit."]}, "run_times": {"this_property": ["r²SCAN relaxation in a fixed cell, 5 runs (13 atoms, 500 k-points, spin-polarised): from 27 s (3 steps) to 91 s (2 steps) on 16 vCPUs (Intel Xeon), summing to 3.8 min."]}}